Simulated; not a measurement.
{"formula": "CaF2", "space_group": "Pnma", "property": "phonon spectrum", "method": {"name": "harmonic phonons by finite displacements in r²SCAN", "program": "The DFT code for the forces and phonopy 4.13 for the interpolation, with our own scripts for the force constants and sums", "known_error": "In our tests of r²SCAN on insulators without moments, the highest optical frequency at Γ, without any longitudinal shift, was typically 1.3% from the measured one (91 crystals) and the entropy at 298 K 1.2% (62), with nine in ten within about 6 and 4%, but one soft polar mode was 30% too low."}, "notes": ["The force constants are from frozen waves at 9 distinct wavevectors, on a superlattice that is at least 13 Å across.", "The LO–TO splitting is from Born charges and ε∞ found by perturbation theory with r²SCAN.", "The optical frequencies at Γ are without the shift of the longitudinal modes.", "The sums over the modes are given whether or not the crystal survives to each temperature, and leave out anharmonicity and thermal expansion.", "An instability between the calculated wavevectors could be missed, as could a weak one to a uniform strain.", "The Debye temperature is that of a Debye spectrum with the same mean frequency, and can lie far from the usual one, which rests on the sound waves.", "The dispersion's lines are in the reciprocal axes of the conventional cell, and run from Γ up to the wave that doubles the primitive cell. A point with * is interpolated, which is least sure for the lowest branches, and can make a real mode imaginary. At ζ = 0 the longitudinal modes have their shift for that direction.", "Wavevectors q are in the reciprocal axes of the conventional cell.", "The remaining notes are on the crystal's structure and ground state.", "A real form can lie above another if it is made at high pressure or temperature. DFT can also misrank two forms, as r²SCAN puts rutile above anatase, and hcp Co above bcc.", "The gap of a halide in r²SCAN is typically 25 to 35% too narrow, by our tests."], "structure": {"cell": {"a": 5.927, "b": 3.563, "c": 6.972}, "sites": [["Ca", "4c", 0.2492, 0.25, 0.111], ["F", "4c", 0.3573, 0.25, 0.426], ["F", "4c", 0.479, 0.25, 0.8355]], "relaxed_in": "r²SCAN", "starting_structure": "a calculated one from the Materials Project"}, "values": {"has_imaginary_modes": false, "highest_frequency_cm-1": 511, "optical_frequencies_at_gamma_cm-1": [89, 117, 135, 136, 137, 157, 205, 207, 208, 215, 218, 221, 238, 242, 246, 247, 261, 267, 290, 292, 307, 312, 322, 325, 347, 352, 356, 356, 356, 359, 371, 399, 426], "highest_longitudinal_frequency_at_gamma_cm-1": 511, "frequencies_at_zone_boundary_cm-1": {"q = (0, 0, 1/2)": [54, 54, 81, 81, 129, 129, 150, 150, 183, 183, 210, 210, 218, 218, 223, 223, 247, 247, 258, 258, 283, 283, 311, 311, 316, 316, 332, 332, 337, 337, 356, 356, 384, 384, 484, 484], "q = (1/2, 0, 0)": [83, 83, 96, 96, 126, 126, 146, 146, 179, 179, 181, 181, 200, 200, 215, 215, 229, 229, 237, 237, 300, 300, 322, 322, 336, 336, 354, 354, 362, 362, 363, 363, 394, 394, 444, 444], "q = (1/2, 0, 1/2)": [102, 102, 117, 117, 129, 129, 132, 132, 165, 165, 192, 192, 216, 216, 216, 216, 239, 239, 248, 248, 267, 267, 306, 306, 323, 323, 346, 346, 348, 348, 353, 353, 438, 438, 446, 446], "q = (1/2, 1/2, 1/2)": [104, 104, 104, 104, 166, 166, 166, 166, 188, 188, 188, 188, 210, 210, 210, 210, 259, 259, 259, 259, 298, 298, 298, 298, 326, 326, 326, 326, 361, 361, 361, 361, 396, 396, 396, 396], "q = (1/2, 1/2, 0)": [109, 109, 109, 109, 167, 167, 167, 167, 189, 189, 189, 189, 223, 223, 223, 223, 258, 258, 258, 258, 292, 292, 292, 292, 322, 322, 322, 322, 351, 351, 351, 351, 402, 402, 402, 402], "q = (0, 1/2, 1/2)": [117, 117, 131, 131, 159, 159, 166, 166, 177, 177, 189, 189, 215, 215, 232, 232, 239, 239, 273, 273, 292, 292, 304, 304, 312, 312, 325, 325, 348, 348, 365, 365, 394, 394, 402, 402], "q = (0, 1/2, 0)": [126, 126, 134, 134, 141, 141, 169, 169, 182, 182, 200, 200, 225, 225, 234, 234, 254, 254, 263, 263, 287, 287, 294, 294, 311, 311, 313, 313, 352, 352, 366, 366, 391, 391, 407, 407]}, "dispersion_cm-1": {"(ζ, 0, 0)": {"ζ = 0": [0, 0, 0, 89, 117, 136, 137, 157, 162, 205, 207, 208, 215, 218, 221, 238, 242, 246, 261, 267, 283, 292, 307, 311, 322, 325, 347, 352, 356, 356, 356, 359, 371, 399, 422, 475], "ζ = 1/4*": [45, 52, 92, 99, 116, 122, 127, 148, 172, 194, 201, 202, 204, 214, 218, 223, 232, 235, 241, 262, 291, 293, 313, 325, 331, 332, 350, 350, 353, 357, 358, 363, 389, 411, 413, 467], "ζ = 1/2": [83, 83, 96, 96, 126, 126, 146, 146, 179, 179, 181, 181, 200, 200, 215, 215, 229, 229, 237, 237, 300, 300, 322, 322, 336, 336, 354, 354, 362, 362, 363, 363, 394, 394, 444, 444]}, "(0, ζ, 0)": {"ζ = 0": [0, 0, 0, 89, 117, 135, 136, 137, 157, 207, 208, 215, 218, 221, 238, 242, 246, 247, 261, 267, 287, 290, 292, 307, 312, 322, 347, 352, 356, 356, 356, 359, 371, 399, 426, 480], "ζ = 1/4*": [69, 81, 112, 118, 121, 140, 166, 177, 179, 199, 199, 209, 230, 232, 235, 242, 250, 251, 252, 267, 269, 270, 299, 299, 305, 311, 328, 332, 346, 358, 362, 364, 389, 396, 401, 460], "ζ = 1/2": [126, 126, 134, 134, 141, 141, 169, 169, 182, 182, 200, 200, 225, 225, 234, 234, 254, 254, 263, 263, 287, 287, 294, 294, 311, 311, 313, 313, 352, 352, 366, 366, 391, 391, 407, 407]}, "(0, 0, ζ)": {"ζ = 0": [0, 0, 0, 89, 135, 136, 137, 141, 157, 205, 207, 208, 215, 218, 221, 238, 245, 246, 247, 267, 290, 292, 307, 312, 321, 322, 325, 347, 352, 356, 356, 359, 361, 399, 426, 511], "ζ = 1/4*": [26, 40, 78, 78, 119, 136, 140, 153, 156, 207, 209, 211, 216, 217, 228, 234, 239, 247, 247, 262, 287, 297, 300, 310, 321, 322, 326, 333, 346, 353, 354, 358, 377, 384, 454, 504], "ζ = 1/2": [54, 54, 81, 81, 129, 129, 150, 150, 183, 183, 210, 210, 218, 218, 223, 223, 247, 247, 258, 258, 283, 283, 311, 311, 316, 316, 332, 332, 337, 337, 356, 356, 384, 384, 484, 484]}}, "density_of_states": {"bin_width_cm-1": 40, "percent_of_modes": [0, 2, 8, 9, 12, 14, 13, 12, 14, 9, 4, 2, 0]}, "mean_frequency_cm-1": 256, "mean_frequency_by_element_cm-1": {"Ca": 227, "F": 270}, "debye_temperature_of_the_mean_frequency_K": 490, "widest_gap_cm-1": 0, "zero_point_energy_meV_per_atom": 47.5, "vibrational_free_energy_meV_per_atom": {"50 K": 47, "100 K": 46, "200 K": 35, "298 K": 15, "600 K": -87, "1000 K": -279}, "vibrational_entropy_J_per_K_mol_atoms": {"50 K": 1.1, "100 K": 5.3, "200 K": 15.4, "298 K": 23.6, "600 K": 39.8, "1000 K": 52.2}, "isochoric_heat_capacity_J_per_K_mol_atoms": {"50 K": 2.9, "100 K": 10.1, "200 K": 18.7, "298 K": 21.7, "600 K": 24.1, "1000 K": 24.6}, "isochoric_specific_heat_at_298_K_J_per_g_K": 0.835, "mean_on_site_force_constant_N_per_m": {"Ca": 143, "F": 92}, "rms_displacement_along_one_axis_at_298_K_Å": {"Ca": 0.087, "F": 0.102}, "rms_displacement_along_one_axis_at_0_K_Å": {"Ca": 0.048, "F": 0.063}, "rms_displacement_by_axis_at_298_K_Å": {"Ca": {"a": 0.086, "b": 0.089, "c": 0.087}, "F": {"a": 0.101, "b": 0.105, "c": 0.1}}}, "measured": ["Measured on CaF2 (fluorite, Fm-3m): Debye temperature 470 K.", "Measured on CaF2 (fluorite, Fm-3m): Debye temperature 479 K (calorimetric).", "Measured on CaF2 (Fm-3m): Debye temperature 513.6 K (from elastic constants, ultrasonic elastic constants at low temperature).", "Measured on CaF2 (Fm-3m): heat capacity 16 cal/(mol K) (273 to 303 K, average over range).", "Measured on CaF2 (fluorite, Fm-3m): heat capacity 68.7 J/(mol K) (298 K).", "Measured on CaF2 (Fm-3m): heat capacity 66.6 J/(mol K).", "Measured on CaF2 (fluorite, Fm-3m): highest zone-centre phonon 320 cm⁻¹ (Raman spectroscopy).", "Measured on CaF2 (fluorite, Fm-3m): standard entropy 68.87 J/(mol K) (298.15 K).", "Measured on CaF2 (fluorite, Fm-3m): standard entropy 68.9 J/(mol K) (298 K).", "Measured on CaF2 (Fm-3m): standard entropy 68.49 J/(mol K) (298.15 K, evaluated compilation).", "Measured on CaF2 (fluorite, Fm-3m): zone-centre LO phonon 474 cm⁻¹ (100 K).", "Measured on CaF2 (Fm-3m): zone-centre LO phonon 468 cm⁻¹.", "Measured on CaF2 (Fm-3m): zone-centre LO phonon 460 cm⁻¹."], "ground_state": {"method": "r²SCAN", "program": "dft", "energy_above_hull_meV_per_atom": 35, "magnetic_order": "none"}, "notes_on_the_results": {"notes": ["The zone's boundary is listed only where a wave doubles the cell. The softest mode there has 57% of its kinetic energy on Ca and 43% on F, and moves the atoms mostly along b.", "The spectrum has no gap wider than 6 cm⁻¹.", "The remaining notes are on the crystal's structure and ground state.", "The crystal lies 35 meV per atom above another structure of this formula, a measured one (COD 2300449) in space group Fm-3m."]}, "run_times": {"this_property": ["r²SCAN single point, 51 runs: from 7 s (12 atoms, 64 k-points) to 29 s (24 atoms, 32 k-points) on 4 vCPUs (AMD EPYC), summing to 16 min.", "r²SCAN single point, 18 runs (48 atoms, 16 k-points): 13 to 20 s each on 16 vCPUs (AMD EPYC), summing to 4.9 min.", "r²SCAN DFPT permittivity and Born charges with their ground state (12 atoms, 60 k-points, further k-points of its own for the field's response): 5 s on 16 vCPUs (AMD EPYC).", "phonopy, phonon spectrum and thermal properties from given force constants (12 atoms): 2 s on 4 vCPUs (AMD EPYC).", "phonopy, phonon density of states from given force constants (12 atoms): 2 s on 4 vCPUs (AMD EPYC).", "phonopy, phonon dispersion from given force constants (12 atoms): 2 s on 4 vCPUs (AMD EPYC).", "Together these used 2.4 vCPU-hours."]}}